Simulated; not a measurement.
{"series": "infrared bands: dissociative adsorption, as the site's atoms change (reaction: GeH₄(g) → GeH₃* + H*; crystal: Si; face: (001)-2×1; cover of the other sites: none; site: the two atoms of one dimer)", "what_changes": "the site's atoms", "about": "These values are gathered from the members' own records, and the series may have further members that aren't given here. A pair of members is compared in the methods that have both. The methods disagree on it if two put it in opposite orders, each by more than any stated margin, and it's otherwise too close to tell if one is within that margin. Signs are counted likewise. A percentage is null where the mean size is within the margin. Agreement between methods doesn't show that they're right.", "quantities": [{"quantity": "the harmonic wavenumber of the mean A–H stretch of AH, after the step, in cm⁻¹", "methods_and_checks": ["Plane-wave PAW DFT on slabs in VASP 6.6.1, with each method's force constants at its own minimum, for the atoms around the named group alone. In the quantity's name, M stands for an added group's central atom, A for one of the face's own atoms other than C, N, O or a chalcogen, and Hal for a halogen. A mean is over r²SCAN+rVV10's modes of that motion, by our code's assignment, whatever their phase or intensity, so neither it nor a highest mode need be where a member's band peaks. The other methods' modes are matched to those. Anharmonicity, which these values lack, lowers a stretch of H by about 4%, or more if it's hydrogen-bonded. Against 31 measured bands of groups on semiconductors, r²SCAN+rVV10's wavenumbers (with anharmonicity for stretches of H, and otherwise harmonic) are a median 0.6% off, or 12 cm⁻¹, with 12 too high. 30 are within 6%, and the worst is 7% off. Of 23 differences of 20 cm⁻¹ or more between like bands, 23 have the right sign, and their median error is 30%. That passed our marks, which were a median of 2.5%, nine in ten within 6%, four signs in five, and differences to 50%."], "members": [{"member": "at the two atoms of one dimer (bare Si and bare Si)", "note": "Here it's the mean Si–H stretch of SiH on three Si.", "r²SCAN+rVV10": 2158.0, "rev-vdW-DF2": 2076.0, "PBEsol": 2088.0}, {"member": "at the two atoms of one dimer (bare Si and bare Sn)", "note": "Here it's the mean Sn–H stretch of SnH on three Si. Its own record lists a doubt.", "r²SCAN+rVV10": 1869.0, "rev-vdW-DF2": 1784.0, "PBEsol": 1821.0}], "agreement": {"margin": 10.0, "all methods": {"on_each_member's_sign": {"agree": 2, "disagree": 0}, "on_each_pair's_order": {"agree": 1, "disagree": 0}}, "rev-vdW-DF2 against r²SCAN+rVV10": {"on_each_member's_sign": {"agree": 2, "disagree": 0}, "on_each_pair's_order": {"agree": 1, "disagree": 0}, "mean_difference": -83.5, "mean_absolute_difference_as_percent_of_the_mean_size": 4.1, "mean_absolute_difference_in_changes_between_members_as_percent_of_their_mean_size": 1.0}, "PBEsol against r²SCAN+rVV10": {"on_each_member's_sign": {"agree": 2, "disagree": 0}, "on_each_pair's_order": {"agree": 1, "disagree": 0}, "mean_difference": -59.0, "mean_absolute_difference_as_percent_of_the_mean_size": 2.9, "mean_absolute_difference_in_changes_between_members_as_percent_of_their_mean_size": 7.6}}}, {"quantity": "the harmonic wavenumber of the mean M–H stretch of MH₃, after the step, in cm⁻¹", "methods_and_checks": ["Plane-wave PAW DFT on slabs in VASP 6.6.1, with each method's force constants at its own minimum, for the atoms around the named group alone. In the quantity's name, M stands for an added group's central atom, A for one of the face's own atoms other than C, N, O or a chalcogen, and Hal for a halogen. A mean is over r²SCAN+rVV10's modes of that motion, by our code's assignment, whatever their phase or intensity, so neither it nor a highest mode need be where a member's band peaks. The other methods' modes are matched to those. Anharmonicity, which these values lack, lowers a stretch of H by about 4%, or more if it's hydrogen-bonded. Against 31 measured bands of groups on semiconductors, r²SCAN+rVV10's wavenumbers (with anharmonicity for stretches of H, and otherwise harmonic) are a median 0.6% off, or 12 cm⁻¹, with 12 too high. 30 are within 6%, and the worst is 7% off. Of 23 differences of 20 cm⁻¹ or more between like bands, 23 have the right sign, and their median error is 30%. That passed our marks, which were a median of 2.5%, nine in ten within 6%, four signs in five, and differences to 50%."], "members": [{"member": "at the two atoms of one dimer (bare Si and bare Si)", "note": "Here it's the mean Ge–H stretch of GeH₃ on Si.", "r²SCAN+rVV10": 2132.0, "rev-vdW-DF2": 2050.0, "PBEsol": 2079.0}, {"member": "at the two atoms of one dimer (bare Si and bare Sn)", "note": "Here it's the mean Ge–H stretch of GeH₃ on Si. Its own record lists a doubt.", "r²SCAN+rVV10": 2129.0, "rev-vdW-DF2": 2047.0, "PBEsol": 2056.0}], "agreement": {"margin": 10.0, "all methods": {"on_each_member's_sign": {"agree": 2, "disagree": 0}, "on_each_pair's_order": {"agree": 0, "disagree": 0, "too_close_to_tell": 1}}, "rev-vdW-DF2 against r²SCAN+rVV10": {"on_each_member's_sign": {"agree": 2, "disagree": 0}, "on_each_pair's_order": {"agree": 0, "disagree": 0, "too_close_to_tell": 1}, "mean_difference": -82.0, "mean_absolute_difference_as_percent_of_the_mean_size": 3.8, "mean_absolute_difference_in_changes_between_members_as_percent_of_their_mean_size": null}, "PBEsol against r²SCAN+rVV10": {"on_each_member's_sign": {"agree": 2, "disagree": 0}, "on_each_pair's_order": {"agree": 0, "disagree": 0, "too_close_to_tell": 1}, "mean_difference": -63.0, "mean_absolute_difference_as_percent_of_the_mean_size": 3.0, "mean_absolute_difference_in_changes_between_members_as_percent_of_their_mean_size": null}}}, {"quantity": "the harmonic wavenumber of the mean umbrella of MH₃, after the step, in cm⁻¹", "methods_and_checks": ["Plane-wave PAW DFT on slabs in VASP 6.6.1, with each method's force constants at its own minimum, for the atoms around the named group alone. In the quantity's name, M stands for an added group's central atom, A for one of the face's own atoms other than C, N, O or a chalcogen, and Hal for a halogen. A mean is over r²SCAN+rVV10's modes of that motion, by our code's assignment, whatever their phase or intensity, so neither it nor a highest mode need be where a member's band peaks. The other methods' modes are matched to those. Anharmonicity, which these values lack, lowers a stretch of H by about 4%, or more if it's hydrogen-bonded. Against 31 measured bands of groups on semiconductors, r²SCAN+rVV10's wavenumbers (with anharmonicity for stretches of H, and otherwise harmonic) are a median 0.6% off, or 12 cm⁻¹, with 12 too high. 30 are within 6%, and the worst is 7% off. Of 23 differences of 20 cm⁻¹ or more between like bands, 23 have the right sign, and their median error is 30%. That passed our marks, which were a median of 2.5%, nine in ten within 6%, four signs in five, and differences to 50%."], "members": [{"member": "at the two atoms of one dimer (bare Si and bare Si)", "note": "Here it's the mean umbrella of GeH₃ on Si.", "r²SCAN+rVV10": 770.0, "rev-vdW-DF2": 746.0, "PBEsol": 735.0}, {"member": "at the two atoms of one dimer (bare Si and bare Sn)", "note": "Here it's the mean umbrella of GeH₃ on Si. Its own record lists a doubt.", "r²SCAN+rVV10": 762.0, "rev-vdW-DF2": 736.0, "PBEsol": 724.0}], "agreement": {"margin": 10.0, "all methods": {"on_each_member's_sign": {"agree": 2, "disagree": 0}, "on_each_pair's_order": {"agree": 0, "disagree": 0, "too_close_to_tell": 1}}, "rev-vdW-DF2 against r²SCAN+rVV10": {"on_each_member's_sign": {"agree": 2, "disagree": 0}, "on_each_pair's_order": {"agree": 0, "disagree": 0, "too_close_to_tell": 1}, "mean_difference": -25.0, "mean_absolute_difference_as_percent_of_the_mean_size": 3.3, "mean_absolute_difference_in_changes_between_members_as_percent_of_their_mean_size": null}, "PBEsol against r²SCAN+rVV10": {"on_each_member's_sign": {"agree": 2, "disagree": 0}, "on_each_pair's_order": {"agree": 0, "disagree": 0, "too_close_to_tell": 1}, "mean_difference": -36.5, "mean_absolute_difference_as_percent_of_the_mean_size": 4.8, "mean_absolute_difference_in_changes_between_members_as_percent_of_their_mean_size": null}}}, {"quantity": "the harmonic wavenumber of the highest heavy-atom stretch of MH₃, after the step, in cm⁻¹", "methods_and_checks": ["Plane-wave PAW DFT on slabs in VASP 6.6.1, with each method's force constants at its own minimum, for the atoms around the named group alone. In the quantity's name, M stands for an added group's central atom, A for one of the face's own atoms other than C, N, O or a chalcogen, and Hal for a halogen. A mean is over r²SCAN+rVV10's modes of that motion, by our code's assignment, whatever their phase or intensity, so neither it nor a highest mode need be where a member's band peaks. The other methods' modes are matched to those. Anharmonicity, which these values lack, lowers a stretch of H by about 4%, or more if it's hydrogen-bonded. Against 31 measured bands of groups on semiconductors, r²SCAN+rVV10's wavenumbers (with anharmonicity for stretches of H, and otherwise harmonic) are a median 0.6% off, or 12 cm⁻¹, with 12 too high. 30 are within 6%, and the worst is 7% off. Of 23 differences of 20 cm⁻¹ or more between like bands, 23 have the right sign, and their median error is 30%. That passed our marks, which were a median of 2.5%, nine in ten within 6%, four signs in five, and differences to 50%."], "members": [{"member": "at the two atoms of one dimer (bare Si and bare Si)", "note": "Here it's the highest heavy-atom stretch of GeH₃ on Si.", "r²SCAN+rVV10": 418.0, "rev-vdW-DF2": 404.0, "PBEsol": 408.0}, {"member": "at the two atoms of one dimer (bare Si and bare Sn)", "note": "Here it's the highest heavy-atom stretch of GeH₃ on Si. Its own record lists a doubt.", "r²SCAN+rVV10": 407.0, "rev-vdW-DF2": 390.0, "PBEsol": 395.0}], "agreement": {"margin": 10.0, "all methods": {"on_each_member's_sign": {"agree": 2, "disagree": 0}, "on_each_pair's_order": {"agree": 1, "disagree": 0}}, "rev-vdW-DF2 against r²SCAN+rVV10": {"on_each_member's_sign": {"agree": 2, "disagree": 0}, "on_each_pair's_order": {"agree": 1, "disagree": 0}, "mean_difference": -15.5, "mean_absolute_difference_as_percent_of_the_mean_size": 3.8, "mean_absolute_difference_in_changes_between_members_as_percent_of_their_mean_size": 27.3}, "PBEsol against r²SCAN+rVV10": {"on_each_member's_sign": {"agree": 2, "disagree": 0}, "on_each_pair's_order": {"agree": 1, "disagree": 0}, "mean_difference": -11.0, "mean_absolute_difference_as_percent_of_the_mean_size": 2.7, "mean_absolute_difference_in_changes_between_members_as_percent_of_their_mean_size": 18.2}}}]}